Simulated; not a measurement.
{"formula": "TiBe12", "space_group": "I4/mmm", "property": "a first look at the mean thermal expansion and, from orthorhombic up, each axis's", "method": {"name": "quasi-harmonic phonons in a learned potential, starting from the crystal as relaxed in r²SCAN", "program": "the learned potential PET-MAD", "settings": {"potential": "PET-MAD"}, "run_in": "PET-MAD", "by_quantity": ["bulk modulus: PET-MAD, Reuss's bound at 300 K, on a structure that the potential relaxed and DFT didn't", "Grüneisen parameter: PET-MAD, quasi-harmonic to first order, on a structure that the potential relaxed and DFT didn't, at 300 K", "heat capacity: PET-MAD, quasi-harmonic to first order, at constant pressure, on a structure that the potential relaxed and DFT didn't, at 300 K", "linear thermal expansion: PET-MAD, quasi-harmonic to first order, on a structure that the potential relaxed and DFT didn't, at 300 K; a mean over directions", "mean linear thermal expansion: PET-MAD, quasi-harmonic to first order, on a structure that the potential relaxed and DFT didn't; a mean over directions"], "in_general": "The potential, not DFT, relaxes the crystal, whose phonons are calculated with it pulled and pushed. Grüneisen's relation gives the expansion, at the volume of 0 K. A potential's phonons can change erratically with strain. Which axis expands most is often wrong. The potential gives the forces and stresses. Our own scripts relax the crystal and take its compliance and force constants by finite differences, phonopy interpolates those, and the scripts sum over the modes.", "caveats": ["This first-order formula was chosen here over the full quasi-harmonic one because it matched measured expansions better, and this crystal may have been among those compared."]}, "caution": "Some of these results are doubtful; see the notes after them.", "values": {"mean_linear_thermal_expansion_at_300_K_by_a_learned_potential_in_10⁻⁶/K": 12.8, "mean_linear_thermal_expansion_from_300_to_1000_K_by_a_learned_potential_in_10⁻⁶/K": 16.8, "mean_Grüneisen_parameter_at_300_K_by_a_learned_potential": 1.32, "thermal_pressure_coefficient_at_300_K_by_a_learned_potential_in_MPa/K": 4.16, "Reuss_bulk_modulus_at_300_K_by_a_learned_potential_in_GPa": "106.7 (and 112.6 at 0 K without vibrations)", "heat_capacity_at_constant_pressure_at_300_K_by_a_learned_potential_in_J/(K·mol_of_atoms)": 16.8, "thermal_expansion_along_a_at_300_K_by_a_learned_potential_in_10⁻⁶/K": 11.8, "thermal_expansion_along_b_at_300_K_by_a_learned_potential_in_10⁻⁶/K": 11.8, "thermal_expansion_along_c_at_300_K_by_a_learned_potential_in_10⁻⁶/K": 14.8}, "structure": {"cell": {"a": 7.321, "c": 4.151}, "sites": [["Ti", "2a", 0, 0, 0], ["Be", "8f", 0.25, 0.25, 0.25], ["Be", "8i", 0.3512, 0, 0], ["Be", "8j", 0.2829, 0.5, 0]], "relaxed_in": "r²SCAN", "starting_structure": "a calculated one from the Materials Project"}, "notes_on_the_results": {"notes": ["Thermal expansion, quasi-harmonic to first order, in the learned potential PET-MAD, which learned r²SCAN. The potential itself relaxed the crystal, to 8.56 Å³ per atom, and every value here is for that structure, which DFT didn't relax. The phonons are on a dense mesh, with the crystal pulled and pushed a little. The axes are those of its cell in I4/mmm, with a = 7.32 and c = 4.15 Å. The values along them are very unsure: the length of our pulls alone can part two equivalent directions by 10 × 10⁻⁶/K, as it did when hcp Zr was treated as orthorhombic. It leaves out electrons, spins, defects, melting and other changes of phase, and any anharmonicity beyond the modes' shift with strain.", "At 300 K the mean linear coefficient is 12.8 × 10⁻⁶/K: 11.8 across c and 14.8 along c. The mean coefficient is 2.5 at 100 K, 8.8 at 200 K, 15.0 at 400 K, 16.3 at 500 K, 17.5 at 700 K and 18.2 at 1000 K, and averages 16.8 from 300 to 1000 K. The modes and the stiffness are kept as at 0 K, so a real crystal's coefficient usually rises further when hot.", "At 300 K the coefficient is the mean Grüneisen parameter, 1.32, times the heat capacity, 3.16 J/(K cm³), over three times the bulk modulus, 108.0 GPa by Reuss's bound, all at the volume that zero-point motion gives at 0 K. The first two multiply to the thermal pressure coefficient, by which the pressure rises at fixed volume: 4.16 MPa/K.", "The lowest third of the modes, at 298 cm⁻¹ on average and with 78% of their kinetic energy on Be, have a Grüneisen parameter of 1.45, and add 6.0 × 10⁻⁶/K to the mean coefficient. For the middle third (470 cm⁻¹, 99% on Be) those are 1.24 and 4.0, and for the highest (635 cm⁻¹, 100% on Be) 1.18 and 2.8.", "If the cell were held, the thermal pressure would grow by 4.05 across c and 4.36 along c, in MPa/K. The compliances that turn that into strain, at the volume of 0 K, are S₁₁ + S₁₂ = 3.43, S₁₃ = −0.46 and S₃₃ = 4.26 per TPa.", "Zero-point motion changes the static crystal's volume by +1.85%, and warming to 300 K by a further +0.52%. That takes the bulk modulus from the static crystal's 112.6 GPa to 106.7. The heat capacity at 300 K is 16.6 J/(K·mol of atoms) at constant volume, and 16.8 at constant pressure."], "on_the_method": {"caveats": ["The phonons are on a dense mesh, with the crystal pulled and pushed a little. The axes are those of its cell in I4/mmm, with a = 7.32 and c = 4.15 Å. The values along them are very unsure: the length of our pulls alone can part two equivalent directions by 10 × 10⁻⁶/K, as it did when hcp Zr was treated as orthorhombic. It leaves out electrons, spins, defects, melting and other changes of phase, and any anharmonicity beyond the modes' shift with strain."]}}, "run_times": {"this_calculation": ["The learned potential PET-MAD, relaxation (13 atoms): 12 s on 4 vCPUs (AMD EPYC).", "The learned potential PET-MAD, relaxation, and quasi-harmonic phonons in supercells (13-atom unit cell): 2.6 min on 4 vCPUs (AMD EPYC).", "Together these used 11 vCPU-minutes."]}}